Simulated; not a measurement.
{"formula": "Mg2TaPd8", "space_group": "C2/m", "property": "electric field gradients and quadrupole couplings", "method": {"name": "r²SCAN", "program": "our DFT code", "known_error": "In our tests on 74 crystals, 83 quadrupole couplings of various elements lay typically 10% from the measured ones, and within 25% four times in five, though small ones can be far off."}, "notes": ["The gradients are for atoms at rest. Vzz is the tensor's principal value of largest size. A coupling is the size of eQVzz/h, for the isotope's tabulated quadrupole moment Q (Stone, IAEA, INDC(NDS)-0833, 2021). A site's number counts its element's sites in the structure's order.", "Spin–orbit coupling is left out, which can move the gradients at and beside Ta. In our tests it moved some heavy elements' by next to nothing, and Bi's in Bi₂Se₃ by over half."], "caution": "Some of these results are doubtful; see the notes after them.", "structure": {"cell": {"a": 14.105, "b": 3.997, "c": 6.246, "beta": 106.58}, "sites": [["Mg", "4i", 0.279, 0, 0.3493], ["Ta", "2a", 0, 0, 0], ["Pd", "4i", 0.0932, 0, 0.4487], ["Pd", "4i", 0.1786, 0, 0.9163], ["Pd", "4i", 0.3633, 0, 0.8211], ["Pd", "4i", 0.4588, 0, 0.2716]], "relaxed_in": "r²SCAN", "starting_structure": "a calculated one from the Alexandria database"}, "values": {"sites": {"Mg": {"Vzz_1e21_V_per_m2": -0.4, "asymmetry": 0.56, "Vzz_axis": "at 28° to its shortest bond (to Pd)", "isotope": "25Mg", "quadrupole_coupling_size_MHz": 1.93, "highest_NQR_line_MHz": 0.549}, "Ta": {"Vzz_1e21_V_per_m2": 3.62, "asymmetry": 0.42, "isotope": "181Ta", "quadrupole_coupling_size_MHz": 277, "highest_NQR_line_MHz": 58.3}, "Pd1": {"Vzz_1e21_V_per_m2": 4.72, "asymmetry": 0.57, "isotope": "105Pd", "quadrupole_coupling_size_MHz": 75.3, "highest_NQR_line_MHz": 21.4}, "Pd2": {"Vzz_1e21_V_per_m2": 5.63, "asymmetry": 0.58, "isotope": "105Pd", "quadrupole_coupling_size_MHz": 89.8, "highest_NQR_line_MHz": 25.5}, "Pd3": {"Vzz_1e21_V_per_m2": -8.68, "asymmetry": 0.39, "isotope": "105Pd", "quadrupole_coupling_size_MHz": 139, "highest_NQR_line_MHz": 40.4}, "Pd4": {"Vzz_1e21_V_per_m2": -6.15, "asymmetry": 0.36, "isotope": "105Pd", "quadrupole_coupling_size_MHz": 98.1, "highest_NQR_line_MHz": 28.7}}}, "ground_state": {"method": "r²SCAN", "program": "our DFT code", "energy_above_hull_meV_per_atom": 79, "magnetic_order": "none"}, "notes_on_the_results": {"notes": ["The gradient at Pd1, Pd2, Pd3 and Pd4 is what is left of large parts that cancel. In our repeats of gradients over 0.3 × 10²¹ V/m² that passed our other checks, our DFT code's and VASP's sizes differed by over a quarter at 3 of 36 sites of Pd and 12 of 55 of Pt.", "At Ta, Pd1, Pd2, Pd3 and Pd4, a coarser mesh of k-points may change the gradient by up to a quarter, or by 0.04 × 10²¹ V/m² where it is small."]}, "run_times": {"this_property": ["Our DFT code, r²SCAN single point with electric field gradients, 2 runs (11 atoms): 12 s (600 k-points) and 15 s (1,250 k-points) on 16 vCPUs (AMD EPYC)."]}}